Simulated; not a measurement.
{"formula": "K2CdZn2Te4", "space_group": "C2/m", "property": "band gap", "method": {"name": "HSE06, without phonons or spin–orbit coupling, but for the values that name the coupling", "program": "dft", "known_error": "In our tests on 150 semiconductors to which it gave 1 to 4 eV, HSE06 missed the measured gap by 0.3 eV on average, and was up to about 1 eV too narrow in ionic ones."}, "notes": ["The change that spin–orbit coupling makes to the gap is from HSE06 made self-consistent with it.", "Coordinates of k are in the reciprocal axes of the conventional cell."], "values": {"band_gap_eV": 1.64, "gap_type": "direct", "valence_top_at": "zone-boundary point k = (0.5, 0.5, 0)", "conduction_bottom_at": "zone-boundary point k = (0.5, 0.5, 0)", "least_direct_gap_eV": 1.64, "band_gap_with_spin_orbit_eV": 1.64, "least_direct_gap_with_spin_orbit_eV": 1.64}, "structure": {"cell": {"a": 16.901, "b": 4.277, "c": 8.184, "beta": 109.52}, "sites": [["K", "4i", 0.1246, 0, 0.5435], ["Cd", "2a", 0, 0, 0], ["Zn", "4i", 0.3261, 0, 0.0183], ["Te", "4i", 0.2114, 0, 0.1922], ["Te", "4i", 0.48, 0, 0.2323]], "relaxed_in": "r²SCAN+rVV10", "starting_structure": "a calculated one from the Alexandria database"}, "ground_state": {"method": "r²SCAN+rVV10", "program": "dft", "energy_above_hull_meV_per_atom": 31, "band_gap_eV": 1.26, "band_gap_with_spin_orbit_eV": 1.26, "magnetic_order": "none"}, "notes_on_the_results": {"notes": ["The conduction bands are as low at a point near k = (0.21, 0.51, 0), to within 0.01 eV."]}, "run_times": {"this_property": ["HSE06 single point with band energies, 2 runs (9 atoms): 17 s (15 k-points, bands at 3 k-points) and 42 s (80 k-points, bands at 6 k-points) on 16 vCPUs (Intel Xeon).", "HSE06+SOC single point with band energies (9 atoms, 15 k-points, bands at 3 k-points): 63 s on 16 vCPUs (Intel Xeon).", "Together these used 33 vCPU-minutes."]}}